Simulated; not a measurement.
{"subject": "A step of wet etching: the Ga–Sb bond of GaCl₂(H₂O)–SbH₂, attacked in water by H₃O⁺ (hydrolysis), with 3 further water molecules", "context": "The cluster is a free molecule that stands for one site of GaSb, with no lattice to hold it. A metal starts with at most four neighbours here, fewer than it has in many solids, and so may react far more easily than its film. Its levels include its uptake of water, which is taken to be fast, so they aren't like for like with a nonmetal's. It can take up only the case's own few waters, which it shares with any second metal, so it may still have too few. The etchant is met in acid baths. Clusters and etchants are crossed systematically, so this needn't be a workable etch, and one step's rate isn't a film's etch rate.", "cluster_smiles": "[OH2]->[Ga:1]([Cl])([Cl])[SbH2:2]", "etchant_smiles": "[OH3+:3]", "numbered_atoms": "1 is the centre, 2 leaves it, and 3 or an atom like it attacks. Protons on N, O, S and halogens are free to move, so the names are of the starting forms.", "total_charge": 1, "method": {"search": "A learned potential (OrbMol-v2), with a correction for the solvent that we fitted to DFT, searched at random for the complexes, intermediates and saddles, with protons passing directly or by way of the other molecules. It kept only paths on which the named etchant breaks the named bond, though a water may bind the centre too, and which leave the cluster's other bonds whole. So an attack by another of the molecules, on another bond or on a capping group may be faster. Most of that search ran on a quicker network that we taught to copy the potential, which then refined the lowest. A second search tried more of the waters on each metal, and other ways of sharing them and their protons, at the minima and saddles of the likelier paths, and a third did so again at those that then seemed to decide the barrier. DFT converged those that seemed clearly lower, and ωB97M-V chose among them. B3LYP-D4 binds each of a metal's ligands about 10 kJ/mol more weakly than ωB97M-V. That, and its liking for H₃O⁺, were then allowed for in choosing those forms, the paths and the side wells. All structures are closed shells, so no path by way of radicals, or of the solid's own electrons and holes, was searched.", "structures_and_vibrations": "B3LYP-D4 in PySCF, in a C-PCM continuum of water with SMD's radii (but at least 2 Å for metals), then converged the lowest candidates, followed each saddle downhill to both its ends by relaxations in short steps, and gave the vibrations, by differences of its forces. Its basis is def2-SVP on H to F, and def2-TZVP on heavier atoms without the main groups' f functions, with diffuse functions on N, chalcogens and halogens. Every structure, vibration and energy here is from DFT or beyond. ", "energies": "Final energies are single points by PySCF, in the def2-TZVPD basis with density fitting, in SMD's continuum of water at 25 °C, with SMD18's radii for Br and I and at least 2 Å for each metal. Elements past Kr have def2's scalar-relativistic core potentials, and there is no other relativity, no spin–orbit coupling and no counterpoise correction. The second continuum is C-PCM, with 1.2 times the van der Waals radii (1.32 Å for H, and at least 2.4 Å for metals) and no surface tensions. The values in a vacuum are on the same structures. There most ions with two or more negative charges don't bind their last electrons, which only the basis holds in. CCSD(T) is a composite estimate of its basis limit in a vacuum, with ωB97M-V's solvation energy added: Hartree–Fock in quadruple zeta, MP2's correlation extrapolated from triple and quadruple zeta (both by PySCF), and Psi4's DLPNO-CCSD(T) less its local MP2 in triple zeta, with its normal cut-offs, but for a tight one on pairs and looser ones on triples. The bases are jun-cc-pV(n+d)Z for H, B to F and Al to Cl, cc-pwCVnZ for the d block, and aug-cc-pwCVnZ less its highest diffuse shell for the heavier p block, with core potentials from Cu on. The d block's outer cores and the heavier p block's d shells are correlated, and other cores are frozen. On 14 small reactions of ours, the local approximation was 0.014 eV (0.6% of their mean size) from canonical CCSD(T) on average, and at most 0.04 eV (3%), and bound every complex a little too weakly.", "charges_and_bond_orders": "Charges, Wiberg's bond orders (both in intrinsic atomic orbitals) and frontier levels are ωB97M-V's in SMD. Atoms are numbered by their lines in that point's own structure, and angles are in degrees.", "free_energies": "A free energy adds to each method's energy the zero-point and thermal terms of a rigid rotor and harmonic oscillator, with Grimme's free-rotor entropy for soft modes, at 1 mol/L. Each state is the lowest arrangement that was found for it, with no symmetry number or entropy of conformers, so values are for one bond. Changes of conformer and of hydrogen bonds, the moves of protons away from an intermediate's centre or within the reactants' and products' complexes, and a metal's uptake of water are all taken to be fast.", "barriers_and_rates": "The barrier is the largest rise in free energy along the path, from the separate reactants, their complex, or any intermediate that is reached before that rise's top. B3LYP-D4, with estimated thermal terms, judges which minima off the path are so reached. But where such a minimum seemed deep enough to raise the barrier, and its way in lay within about 30 kJ/mol of that top, ωB97M-V at 25 °C settles it for all methods. Every method's barrier is along the path that is lowest by ωB97M-V, which needn't be its own lowest. Rates are Eyring's, with no tunnelling or recrossing. The continuum is that of pure water at 25 °C at every temperature, which is a rough stand-in for a hot or concentrated bath, and its own entropy is counted in the energy. Bringing molecules together costs a gas's entropy here, so a barrier from the separate reactants probably grows too fast with temperature, by roughly 15 kJ/mol in 100 K, and these rates give no reliable activation energy."}, "known_errors": "These calculations missed their check against measurements, in every method. On 31 measured rates of molecules in water, ωB97M-V's barriers are 13 kJ/mol (17%) off on average, which is over a hundredfold in rate. It orders 49 of 53 clearly different pairs of molecules' rates rightly, but its differences are about as far off as the measured ones are large. Against 19 etch rates of Si, Ge and their compounds, each taken as one site's barrier, it's 27 kJ/mol (30%) off, and orders only 16 of 21 clear pairs rightly, so it doesn't predict selectivities. Its 22 activation energies are 30 kJ/mol (51%) too low on average. No molecule tested an oxidation, fluoride's attack on Si, or any bond of Si or Ge but Si–O, and nothing tested HfO₂, ZrO₂, a low-k film or any III–V compound but AlN. For metals, ωB97M-V's barriers are 15 kJ/mol (29%) too low on average for eight exchanges on dissolved Al and Ga. Against nine etch rates of metals' oxides they are 44 (54%) too low, and order only 8 of 14 clear pairs rightly. Water's own path also runs in such a bath, so a barrier above water's doesn't mean that this etchant slows the step. In our own tests, three new searches in place of the one, with an earlier and less thorough way of following them up, moved 102 barriers by 4 kJ/mol (6%) on average, 13 of them by over 10, and by at most 26. Converging and vibrating the structures again in a triple-zeta basis on every atom moved 21 smaller cases' barriers by 1.2 kJ/mol (1.4%) on average, and by at most 4. The forces leave out the grid's response. Adding it, on a finer grid, moved 34 structures' free energies by 0.3 kJ/mol on average (0.4% of a typical barrier), and by at most 3.", "separate_reactants": {"about": "The zero of every level is the cluster alone at 1 mol/L, and the etchant together with its waters at 1 mol/L, each in the continuum. Its metal has taken up no more water there, so the other levels include any that it then binds.", "cluster": {"centre": "Ga2", "centre's_charge": 0.66, "centre's_neighbours": [{"atoms": "Ga2–Sb5", "group": "SbH₂, which leaves", "length_ang": 2.623, "bond_order": 1.0, "charge": 0.21}, {"atoms": "Ga2–O1", "group": "OH₂", "length_ang": 2.065, "bond_order": 0.36, "charge": -0.68, "hydrogen_bonds_accepted": 0, "angle_from_the_leaving_atom": 108}, {"atoms": "Ga2–Cl3", "group": "Cl", "length_ang": 2.251, "bond_order": 0.79, "charge": -0.45, "hydrogen_bonds_accepted": 0, "angle_from_the_leaving_atom": 119}, {"atoms": "Ga2–Cl4", "group": "Cl", "length_ang": 2.245, "bond_order": 0.8, "charge": -0.45, "hydrogen_bonds_accepted": 0, "angle_from_the_leaving_atom": 121}], "highest_filled_eV": -8.748, "lowest_empty_eV": 0.422}, "etchant_with_its_waters": {"molecules": "H₃O⁺ + 3 H₂O", "highest_filled_eV": -12.24, "imaginary_modes_counted_as_real_per_cm": ["30i"]}}, "mechanism": "hydrolysis, in which the metal's uptake of water isn't counted as a step of its own", "lowest_path_found": [{"point": "the reactants' complex", "molecules": "GaSbH₄OCl₂ + H₃O⁺ + 3 H₂O", "free_energy_at_25_C_kJ_per_mol": {"ωB97M-V": 25.2, "PBE0-D3(BJ)": 18.0, "r²SCAN-D4": 19.5, "LC-ωPBE-D3(BJ)": 24.5, "ωB97M-V in C-PCM": 39.9}, "energy_without_thermal_terms_by_ωB97M-V_kJ_per_mol": -48.5, "centre": "Ga2", "centre's_charge": 0.65, "centre's_neighbours": [{"atoms": "Ga2–Sb5", "group": "SbH₂, which leaves", "length_ang": 2.626, "bond_order": 1.0, "charge": 0.21}, {"atoms": "Ga2–O1", "group": "OH₂", "length_ang": 2.006, "bond_order": 0.41, "charge": -0.69, "hydrogen_bonds_accepted": 0, "angle_from_the_leaving_atom": 109}, {"atoms": "Ga2–Cl3", "group": "Cl", "length_ang": 2.28, "bond_order": 0.73, "charge": -0.44, "hydrogen_bonds_accepted": 1, "angle_from_the_leaving_atom": 120}, {"atoms": "Ga2–Cl4", "group": "Cl", "length_ang": 2.248, "bond_order": 0.8, "charge": -0.45, "hydrogen_bonds_accepted": 0, "angle_from_the_leaving_atom": 119}]}, {"point": "saddle 1", "what": "Between the two ends of its descents, H15 moves from O6 to Sb5 and H16 moves from O8 to O6.", "unstable_mode_per_cm": "599i", "that_mode_mostly_changes": ["O6–H15", "Sb5–H15"], "free_energy_at_25_C_kJ_per_mol": {"ωB97M-V": 90.8, "PBE0-D3(BJ)": 78.0, "r²SCAN-D4": 78.1, "LC-ωPBE-D3(BJ)": 73.8, "ωB97M-V in C-PCM": 102.7}, "energy_without_thermal_terms_by_ωB97M-V_kJ_per_mol": 35.3, "centre": "Ga2", "centre's_charge": 0.76, "centre's_neighbours": [{"atoms": "Ga2–Sb5", "group": "SbH₃, which leaves", "length_ang": 2.62, "bond_order": 0.86, "charge": 0.53}, {"atoms": "Ga2–O1", "group": "OH₂", "length_ang": 1.952, "bond_order": 0.45, "charge": -0.72, "hydrogen_bonds_accepted": 0, "angle_from_the_leaving_atom": 108}, {"atoms": "Ga2–Cl3", "group": "Cl", "length_ang": 2.218, "bond_order": 0.83, "charge": -0.42, "hydrogen_bonds_accepted": 0, "angle_from_the_leaving_atom": 116}, {"atoms": "Ga2–Cl4", "group": "Cl", "length_ang": 2.22, "bond_order": 0.83, "charge": -0.42, "hydrogen_bonds_accepted": 0, "angle_from_the_leaving_atom": 116}], "other_changing_bonds": [{"atoms": "Sb5–H15", "length_ang": 1.811, "bond_order": 0.73}, {"atoms": "O6–H15", "length_ang": 1.469, "bond_order": 0.22}]}, {"point": "intermediate 1", "what": "an intermediate with the bond whole, and no new group other than water on the metal", "molecules": "GaSbH₉O₃Cl₂⁺ + 2 H₂O", "free_energy_at_25_C_kJ_per_mol": {"ωB97M-V": 45.0, "PBE0-D3(BJ)": 60.5, "r²SCAN-D4": 49.6, "LC-ωPBE-D3(BJ)": 41.6, "ωB97M-V in C-PCM": 50.2}, "energy_without_thermal_terms_by_ωB97M-V_kJ_per_mol": -16.2, "centre": "Ga2", "centre's_charge": 0.85, "centre's_neighbours": [{"atoms": "Ga2–Sb5", "group": "SbH₃, which leaves", "length_ang": 2.855, "bond_order": 0.57, "charge": 0.61}, {"atoms": "Ga2–O1", "group": "OH₂", "length_ang": 2.102, "bond_order": 0.33, "charge": -0.69, "hydrogen_bonds_accepted": 0, "angle_from_the_leaving_atom": 88}, {"atoms": "Ga2–Cl3", "group": "Cl", "length_ang": 2.303, "bond_order": 0.7, "charge": -0.48, "hydrogen_bonds_accepted": 0, "angle_from_the_leaving_atom": 93}, {"atoms": "Ga2–Cl4", "group": "Cl", "length_ang": 2.298, "bond_order": 0.71, "charge": -0.48, "hydrogen_bonds_accepted": 0, "angle_from_the_leaving_atom": 92}, {"atoms": "Ga2–O8", "group": "OH₂", "length_ang": 2.069, "bond_order": 0.36, "charge": -0.7, "hydrogen_bonds_accepted": 0, "angle_from_the_leaving_atom": 86}, {"atoms": "Ga2–O9", "group": "OH₂", "length_ang": 2.057, "bond_order": 0.36, "charge": -0.69, "hydrogen_bonds_accepted": 0, "angle_from_the_leaving_atom": 171}]}, {"point": "saddle 2", "what": "Between the two ends of its descents, Ga2–Sb5 breaks.", "unstable_mode_per_cm": "26i", "that_mode_mostly_changes": ["Ga2–Sb5"], "free_energy_at_25_C_kJ_per_mol": {"ωB97M-V": 45.1, "PBE0-D3(BJ)": 62.1, "r²SCAN-D4": 48.9, "LC-ωPBE-D3(BJ)": 44.7, "ωB97M-V in C-PCM": 48.9}, "energy_without_thermal_terms_by_ωB97M-V_kJ_per_mol": -10.7, "centre": "Ga2", "centre's_charge": 1.01, "centre's_neighbours": [{"atoms": "Ga2–Sb5", "group": "SbH₃, which leaves", "length_ang": 3.487, "bond_order": 0.19, "charge": 0.41}, {"atoms": "Ga2–O1", "group": "OH₂", "length_ang": 2.042, "bond_order": 0.37, "charge": -0.68, "hydrogen_bonds_accepted": 0, "angle_from_the_leaving_atom": 81}, {"atoms": "Ga2–Cl3", "group": "Cl", "length_ang": 2.261, "bond_order": 0.76, "charge": -0.45, "hydrogen_bonds_accepted": 0, "angle_from_the_leaving_atom": 85}, {"atoms": "Ga2–Cl4", "group": "Cl", "length_ang": 2.264, "bond_order": 0.76, "charge": -0.45, "hydrogen_bonds_accepted": 0, "angle_from_the_leaving_atom": 89}, {"atoms": "Ga2–O6", "group": "OH₂", "length_ang": 2.037, "bond_order": 0.38, "charge": -0.68, "hydrogen_bonds_accepted": 0, "angle_from_the_leaving_atom": 76}, {"atoms": "Ga2–O9", "group": "OH₂", "length_ang": 1.965, "bond_order": 0.42, "charge": -0.69, "hydrogen_bonds_accepted": 0, "angle_from_the_leaving_atom": 166}], "other_imaginary_modes_counted_as_real_per_cm": ["15i"]}, {"point": "the products' complex", "molecules": "GaH₄O₂Cl₂⁺ + SbH₃ + 3 H₂O", "free_energy_at_25_C_kJ_per_mol": {"ωB97M-V": 29.6, "PBE0-D3(BJ)": 33.2, "r²SCAN-D4": 27.7, "LC-ωPBE-D3(BJ)": 21.5, "ωB97M-V in C-PCM": 49.6}, "energy_without_thermal_terms_by_ωB97M-V_kJ_per_mol": -26.7, "centre": "Ga2", "centre's_charge": 1.1, "centre's_neighbours": [{"atoms": "Ga2–Sb5", "group": "SbH₃, which leaves", "length_ang": 4.255, "bond_order": 0, "charge": 0.36}, {"atoms": "Ga2–O1", "group": "OH₂", "length_ang": 1.924, "bond_order": 0.47, "charge": -0.7, "hydrogen_bonds_accepted": 0}, {"atoms": "Ga2–Cl3", "group": "Cl", "length_ang": 2.176, "bond_order": 0.9, "charge": -0.38, "hydrogen_bonds_accepted": 0}, {"atoms": "Ga2–Cl4", "group": "Cl", "length_ang": 2.179, "bond_order": 0.89, "charge": -0.39, "hydrogen_bonds_accepted": 0}, {"atoms": "Ga2–O8", "group": "OH₂", "length_ang": 1.901, "bond_order": 0.5, "charge": -0.71, "hydrogen_bonds_accepted": 0}]}], "barrier": {"at_25_C_kJ_per_mol": {"ωB97M-V": 90.8, "PBE0-D3(BJ)": 78.0, "r²SCAN-D4": 78.1, "LC-ωPBE-D3(BJ)": 73.8, "ωB97M-V in C-PCM": 102.7}, "range_over_the_methods_kJ_per_mol": 28.9, "that_range_as_percent_of_ωB97M-V's_barrier": 32, "by_ωB97M-V_it_runs": "from the separate reactants to saddle 1", "its_parts_by_ωB97M-V_kJ_per_mol": {"energy_in_a_vacuum": 32.1, "the_continuum": 3.2, "zero_point_energy": -2.8, "thermal_enthalpy": -3.8, "minus_T_times_entropy": 62.1}, "the_same_rise_by_the_structures'_B3LYP-D4_kJ_per_mol": 80.1}, "rates": [{"celsius": 25, "barrier_by_ωB97M-V_kJ_per_mol": 90.8, "log10_of_the_rate_per_second_with_1_mol_per_L_of_etchant": {"ωB97M-V": -3.1, "PBE0-D3(BJ)": -0.9, "r²SCAN-D4": -0.9, "LC-ωPBE-D3(BJ)": -0.1, "ωB97M-V in C-PCM": -5.2}}, {"celsius": 80, "barrier_by_ωB97M-V_kJ_per_mol": 102.0, "log10_of_the_rate_per_second_with_1_mol_per_L_of_etchant": {"ωB97M-V": -2.2, "PBE0-D3(BJ)": -0.3, "r²SCAN-D4": -0.3, "LC-ωPBE-D3(BJ)": 0.3, "ωB97M-V in C-PCM": -4.0}}, {"celsius": 160, "barrier_by_ωB97M-V_kJ_per_mol": 118.0, "log10_of_the_rate_per_second_with_1_mol_per_L_of_etchant": {"ωB97M-V": -1.3, "PBE0-D3(BJ)": 0.3, "r²SCAN-D4": 0.3, "LC-ωPBE-D3(BJ)": 0.8, "ωB97M-V in C-PCM": -2.7}}], "net_reaction": {"about": "That bond's reaction with the neutral reagent, between separate molecules in the continuum with no explicit water, each at 1 mol/L but for water, which is pure. Against eight measured equilibria, ωB97M-V's net reactions are 28 kJ/mol (109%) too favourable for the four in which HF replaces a borate's OH, and 6 (47%) off on average for the rest.", "smiles": "O + [OH2]->[Ga]([Cl])([Cl])[SbH2] >> [OH][Ga](<-[OH2])([Cl])[Cl] + [SbH3]", "free_energy_at_25_C_kJ_per_mol": {"ωB97M-V": 8.7, "PBE0-D3(BJ)": 20.4, "r²SCAN-D4": 7.2, "LC-ωPBE-D3(BJ)": 6.6, "CCSD(T)": 10.6, "ωB97M-V in C-PCM": 7.5}, "energy_without_thermal_terms_by_ωB97M-V_kJ_per_mol": 30.2}, "starts_in_the_search": 9833, "doubts": ["Some of these results are doubtful; see the notes after them."], "series": ["GaCl₂(H₂O) bound to an element of group V, in which what changes is the group that leaves", "GaCl₂(H₂O)–SbH₂ with each etchant"], "structures_ang": {"the separate cluster": ["O -0.342 0.599 1.341", "Ga -0.370 -0.819 -0.159", "Cl 0.572 -2.568 0.899", "Cl -2.586 -1.185 -0.148", "Sb 0.808 0.188 -2.275", "H 0.518 1.045 1.445", "H -0.618 0.324 2.235", "H -0.066 1.654 -2.063", "H 2.084 0.763 -1.275"], "the reactants' complex": ["O 1.621 0.485 -0.490", "Ga 1.077 -1.000 -1.724", "Cl -0.802 -0.112 -2.662", "Cl 2.649 -0.782 -3.316", "Sb 0.939 -3.229 -0.341", "O -1.123 1.181 1.408", "O 0.039 2.679 -0.422", "O -2.516 -0.455 0.060", "O 0.992 -0.229 2.048", "H 1.112 1.335 -0.578", "H 1.511 0.212 0.460", "H -0.402 -2.608 0.541", "H -0.109 -3.915 -1.518", "H -0.740 1.824 0.730", "H -1.719 0.509 0.879", "H -0.338 0.649 1.756", "H 0.422 3.523 -0.132", "H -0.498 2.887 -1.205", "H -2.339 -1.357 0.378", "H -2.102 -0.423 -0.828", "H 0.802 -1.180 2.129", "H 1.524 0.006 2.826"], "saddle 1": ["O -1.095 1.463 -0.764", "Ga -1.168 2.027 1.103", "Cl -3.349 2.254 1.443", "Cl -0.180 4.014 1.052", "Sb 0.031 0.207 2.556", "O 1.165 -2.469 1.039", "O -1.967 -0.950 -1.103", "O 0.661 -1.657 -1.468", "O 1.387 1.019 -1.612", "H -0.156 1.378 -1.105", "H -1.514 0.546 -0.917", "H 1.243 1.012 3.408", "H -1.023 -0.175 3.815", "H 2.125 -2.497 1.187", "H 0.679 -1.283 1.757", "H 1.044 -2.211 0.082", "H -1.092 -1.355 -1.320", "H -2.519 -1.084 -1.889", "H 0.990 -2.190 -2.208", "H 1.020 -0.749 -1.602", "H 1.643 1.404 -2.466", "H 2.077 1.297 -0.987"], "intermediate 1": ["O -0.527 1.618 0.334", "Ga -1.035 -0.408 0.574", "Cl -3.074 0.302 1.378", "Cl -1.341 -2.677 0.771", "Sb -1.941 -0.394 -2.133", "O 1.222 1.533 -1.709", "O 2.363 -1.028 2.030", "O 0.854 -0.712 -0.213", "O -0.158 -0.215 2.425", "H 0.050 1.788 -0.456", "H -1.305 2.193 0.246", "H -0.972 -1.062 -3.352", "H -3.377 -1.223 -2.478", "H -2.312 1.073 -2.896", "H 0.909 1.517 -2.628", "H 2.031 2.070 -1.713", "H 2.654 -1.913 2.303", "H 3.095 -0.429 2.251", "H 1.557 -0.850 0.470", "H 1.160 0.015 -0.810", "H -0.636 -0.662 3.144", "H 0.784 -0.535 2.463"], "saddle 2": ["O 0.818 -0.222 -0.714", "Ga -0.613 1.057 -0.018", "Cl 0.981 2.656 0.103", "Cl -2.261 2.123 1.111", "Sb 0.662 -0.042 3.035", "O -1.599 -0.688 0.343", "O 0.280 -2.578 0.407", "O 0.424 1.293 -3.744", "O -1.320 1.216 -1.845", "H 0.813 -1.149 -0.348", "H 0.712 -2.781 1.253", "H -0.351 -0.597 4.304", "H 1.727 0.748 4.122", "H 1.592 -1.484 3.041", "H -2.204 -0.634 1.102", "H -1.041 -1.505 0.466", "H 1.721 0.125 -0.619", "H 0.226 -3.414 -0.083", "H 1.067 0.575 -3.621", "H 0.952 2.107 -3.708", "H -0.629 1.259 -2.596", "H -1.957 1.936 -1.991"], "the products' complex": ["O -1.383 1.741 0.211", "Ga -1.285 0.555 1.723", "Cl -0.020 1.439 3.258", "Cl -3.342 0.113 2.292", "Sb 2.062 1.284 -0.800", "O -0.656 -1.402 -1.532", "O -2.512 0.612 -1.736", "O -0.490 -1.039 1.059", "O 1.911 -1.617 1.779", "H -1.874 1.332 -0.619", "H -0.494 2.006 -0.108", "H 3.176 0.742 0.390", "H 2.152 -0.208 -1.647", "H 3.318 1.968 -1.748", "H 0.204 -1.160 -1.918", "H -0.825 -2.314 -1.822", "H -1.908 -0.161 -1.842", "H -2.466 1.104 -2.572", "H 0.466 -1.250 1.353", "H -0.560 -1.200 0.064", "H 2.005 -1.621 2.746", "H 2.520 -0.924 1.471"]}, "notes_on_the_results": {"doubts": ["For saddle 2: the surface is so flat that the vibrations don't confirm it as a saddle."]}, "run_times": ["search by a learned potential (OrbMol-v2) plus a model of solvation, 5 runs (13 to 22 atoms): 116 to 1,287 s each on 16 vCPUs (AMD EPYC, Intel Xeon).", "convergence of saddles, with the descents to their ends, by B3LYP-D4 in C-PCM water, in PySCF, 3 runs (22 atoms): 434 to 2,309 s each on 8 vCPUs (AMD EPYC, Intel Xeon).", "relaxation of the lowest candidates by B3LYP-D4 in C-PCM water, in PySCF, 4 runs (22 atoms): 165 to 574 s each on 8 vCPUs (AMD EPYC).", "vibrations by B3LYP-D4 in C-PCM water, in PySCF, 6 runs (22 atoms): 595 to 922 s each on 16 vCPUs (AMD EPYC, Intel Xeon).", "def2-TZVPD single points in PySCF, in four functionals in SMD water, and in ωB97M-V also in C-PCM and a vacuum, 12 runs (3 to 22 atoms): 18 to 833 s each on 4 vCPUs (AMD EPYC, Intel Xeon).", "search by a learned potential (OrbMol-v2) plus a model of solvation, 4 runs (3 to 9 atoms): 10 to 188 s each on 4 vCPUs (AMD EPYC).", "relaxation of the lowest candidates by B3LYP-D4 in C-PCM water, in PySCF, 5 runs (3 to 13 atoms): 12 to 200 s each on 4 vCPUs (AMD EPYC).", "vibrations by B3LYP-D4 in C-PCM water, in PySCF, 5 runs (3 to 13 atoms): 7 to 282 s each on 4 vCPUs (AMD EPYC, Intel Xeon)."]}